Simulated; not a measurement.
{"formula": "La4SnBiTe2", "space_group": "P2/m", "property": "relaxed structure and formation energy", "method": {"name": "r²SCAN+rVV10", "program": "dft", "known_error": "On compounds with a large volume per atom in our tests, it missed measured formation enthalpies by 0.06 eV per atom and volumes by 1.7% on average. Its competing phases and elements may have used one too. Put on one zero, their energies agreed within 0.13 meV per atom in nine of ten, but about one magnetic run in fifty ended in another state."}, "notes": ["A learned potential took the relaxation's first steps, and DFT finished it. No distortion of lower symmetry was looked for, except any that an order of spins or orbitals brings, so the crystal may be unstable against one.", "The values with spin–orbit coupling rest on a further run, with no atom moved. All the others leave it out.", "The hull is built from a list of measured and predicted phases of these elements, in the same method. Most of those were relaxed by a learned potential and then loosely by DFT, which in a few left the potential's cell as it was.", "Without spin–orbit coupling, which lowers free atoms of Tl, Pb, Bi and Po, the cohesive energy is too high.", "The states at the Fermi level are averaged over about 0.1 eV.", "A label such as La1 counts that element's sites, in the structure's order.", "Our list of phases has no other structure of this formula, so none was compared."], "structure": {"cell": {"a": 7.99, "b": 4.636, "c": 8.035, "beta": 109.55}, "sites": [["La", "2m", 0.2431, 0, 0.7526], ["La", "2n", 0.2411, 0.5, 0.2427], ["Sn", "1a", 0, 0, 0], ["Bi", "1f", 0, 0.5, 0.5], ["Te", "1e", 0.5, 0.5, 0], ["Te", "1g", 0.5, 0, 0.5]], "relaxed_in": "r²SCAN+rVV10", "before_relaxation": {"source": "a calculated one from the Alexandria database", "space_group": "P2/m", "cell": {"a": 8.005, "b": 4.651, "c": 8.059, "beta": 109.56}, "sites": [["La", "2m", 0.2445, 0, 0.7529], ["La", "2n", 0.2423, 0.5, 0.2431], ["Sn", "1a", 0, 0, 0], ["Bi", "1f", 0, 0.5, 0.5], ["Te", "1e", 0.5, 0.5, 0], ["Te", "1g", 0.5, 0, 0.5]]}}, "values": {"formation_energy_eV_per_atom": -1.525, "energy_above_hull_meV_per_atom": 7, "cohesive_energy_eV_per_atom": 5.02, "band_gap_eV": 0.0, "states_at_fermi_level_per_eV_per_atom": 0.31, "unenhanced_sommerfeld_coefficient_mJ_per_K2_per_mol_of_atoms": 0.72, "density_g_per_cm3": 6.74, "volume_Å3_per_atom": 35.06, "magnetic_order": "none", "formation_energy_with_spin_orbit_eV_per_atom": -1.52, "band_gap_with_spin_orbit_eV": 0.0, "states_at_fermi_level_with_spin_orbit_per_eV_per_atom": 0.31, "dimensions_of_bonding": 3, "is_polar": false, "nearest_neighbours_Å": {"La–Sn": 3.21, "La–Bi": 3.26, "La–Te": 3.28}, "neighbours": {"La1": "1 Sn at 3.21 Å, 2 Bi at 3.26 Å and 3 Te (2 at 3.29 and 1 at 3.34 Å)", "La2": "2 Sn at 3.22 Å, 1 Bi at 3.26 Å and 3 Te (1 at 3.28 and 2 at 3.33 Å)", "Sn": "6 La (2 at 3.21 and 4 at 3.22 Å) [octahedron]", "Bi": "6 La at 3.26 Å [octahedron]", "Te1": "6 La (2 at 3.28 and 4 at 3.29 Å) [TeLa₆ octahedron]", "Te2": "6 La (4 at 3.33 and 2 at 3.34 Å) [TeLa₆ octahedron]"}, "lowest_mixture_of_other_formulas": [{"formula": "La3SnTe2", "space_group": "C2/c", "share_of_atoms": 0.675, "formation_energy_eV_per_atom": -1.605, "structure_is_from": "Alexandria"}, {"formula": "La6Bi5Te", "space_group": "C2/m", "share_of_atoms": 0.3, "formation_energy_eV_per_atom": -1.417, "structure_is_from": "Alexandria"}, {"formula": "LaSn", "space_group": "Cmcm", "share_of_atoms": 0.025, "formation_energy_eV_per_atom": -0.943, "structure_is_from": "the Materials Project"}], "energy_above_that_mixture_meV_per_atom": 7}, "notes_on_the_results": {"notes": ["Through its 3 Te, each La shares edges with 3 La, and corners with 9 La (La–Te–La 88 to 180°). That count leaves out Sn and Bi.", "The formation energy is relative to double hcp La, grey Sn, rhombohedral Bi and trigonal Te.", "No lower state came from starting with parallel spins."]}, "run_times": {"relaxation_and_ground_state": ["The learned potential PET-MAD, first guess at the structure, which DFT may not use (8 atoms): 10 s on 4 vCPUs (Intel Xeon).", "r²SCAN+rVV10 single point, 2 runs (8 atoms): 16 s (120 k-points, light settings) and 25 s (32 k-points, spin-polarised) on 4 vCPUs (AMD EPYC).", "r²SCAN+rVV10 single point, 2 runs (8 atoms, 120 k-points, spin-polarised, light settings): 10 to 14 s each on 16 vCPUs.", "r²SCAN+rVV10 relaxation, 2 runs (8 atoms): 19 s (128 k-points, 6 steps) and 31 s (336 k-points, 4 steps) on 16 vCPUs (AMD EPYC).", "r²SCAN+rVV10 single point with band energies (8 atoms, 144 k-points, bands at 236 k-points): 18 s on 16 vCPUs (AMD EPYC).", "r²SCAN+rVV10 single point with density of states (8 atoms, 80 k-points, 640-point k-mesh for the density of states): 15 s on 16 vCPUs (AMD EPYC).", "r²SCAN+rVV10+SOC single point with density of states (8 atoms, 80 k-points, 640-point k-mesh for the density of states): 60 s on 16 vCPUs (AMD EPYC).", "Together these used 48 vCPU-minutes."]}}